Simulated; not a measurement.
{"formula": "CuHg2BS4", "space_group": "I-4", "property": "point defect", "of": {"defect": "Hg on Cu's site"}, "method": {"name": "r²SCAN supercell at one k-point, searched from several starting structures in PBEsol, corrected for its size, and set against HSE06's band edges", "program": "VASP 6.6.1, with our DFT code for the band edges and the permittivity, and pydefect 0.10.1 for the correction"}, "notes": ["Only the nearest neighbours are listed, so longer bonds may be left out.", "The remaining notes are on the crystal's structure and ground state.", "r²SCAN puts Cu's and Ag's filled d levels too high, so such a compound's gap is typically 0.6 to 1.1 eV too narrow, and can close."], "caution": "Some of these results are doubtful; see the notes after them.", "values": {"host_band_gap_eV": 1.25, "stable_charges": [1, 0], "further_charges_may_be_stable": true, "transition_levels": [{"charges": "+1/0", "above_valence_band_eV": 1.25, "below_conduction_band_eV": 0.01, "kind": "shallow donor"}], "formation_energy_with_fermi_level_at_valence_band_top_eV": {"+1": -0.17, "0": 1.07}, "formation_energy_with_fermi_level_in_mid_gap_eV": 0.45, "growth_for_these_energies": {"favours_the_defect": "most", "chemical_potentials_from_elements_at_0_K_eV": {"Hg": 0.0, "Cu": -0.29}, "in_equilibrium_with": ["the phases into which the crystal would decompose, in its place", "elemental Hg", "solid HgS from the Materials Project", "solid CuBS₂ from the Materials Project", "solid B₂S₃ from our own calculations"]}, "opposite_growth": {"chemical_potentials_from_elements_at_0_K_eV": {"Hg": -0.12, "Cu": -0.35}, "in_equilibrium_with": ["the phases into which the crystal would decompose, in its place", "solid HgS from the Materials Project", "solid CuBS₂ from the Materials Project", "solid Cu₃BS₄ from Alexandria"], "adds_to_formation_energy_eV": 0.06}}, "structure": {"cell": {"a": 5.493, "c": 10.195}, "sites": [["Cu", "2a", 0, 0, 0], ["Hg", "2b", 0, 0, 0.5], ["Hg", "2c", 0, 0.5, 0.25], ["B", "2d", 0, 0.5, 0.75], ["S", "8g", 0.1786, 0.2794, 0.8638]], "relaxed_in": "r²SCAN", "starting_structure": "a calculated one from the Alexandria database"}, "ground_state": {"method": "r²SCAN", "program": "our DFT code", "energy_above_hull_meV_per_atom": 34, "magnetic_order": "none"}, "notes_on_the_results": {"notes": ["Charges from +1 to −1 were calculated, in a supercell of 48 atoms whose images lie 10.1 Å apart. There, at one mean-value k-point, away from Γ, VASP relaxed ten defect structures with PBEsol, and then, with r²SCAN, the best at each charge that the defect held. A relaxation stops, often at its first step in the second functional, once it is predicted to gain under 4 meV more in the first or 8 meV in the second, and that gain is counted. One that runs out of steps may have up to 50 meV left. The size correction (after Kumagai and Oba) uses a static permittivity of 17.2 to 19.8 by axis, from our DFT code's perturbation theory with r²SCAN. That functional gives this crystal a direct gap of only 0.44 eV, so the permittivity is a rough one, from a coarse k-mesh that avoids the points of high symmetry.", "Aligned by the mean electrostatic potential, HSE06's valence-band top lies 0.59 eV below r²SCAN's, and its conduction-band bottom 0.21 eV above r²SCAN's, whose gap is 0.45 eV with the supercell's settings. These values leave out spin–orbit coupling, which hardly changes the ground state's gap. Unless it is said below, a deep level stays put while those edges move, so its depth changes by that edge's shift.", "The level (+1/0) is shallow: no deeper state of its electron was found by a search that began in PBEsol, and a hydrogen-like model with a calculated band mass of 0.14 free-electron masses binds it by under 0.01 eV.", "At a charge of +1, it has 4 S at 2.51 to 2.53 Å, where Cu had 4 S at 2.29 Å.", "These energies put the crystal 34 meV per atom above its competing phases of other formulas, so it is taken as level with them, which narrows the chemical potentials' range or fixes them.", "At a charge of −1 the extra electrons spread widely from each of the search's usual starting structures that settled in PBEsol, whose conduction band lies too low. So four distorted starting structures were relaxed again at a k-point where that band lies 0.67 eV higher. None gave a settled structure with those electrons localised in the gap. A DX centre isn't ruled out.", "With the Fermi level less than 0.17 eV above the valence-band top its energy is below zero, so it would form until it had pushed the Fermi level back."], "on_the_method": {"known_error": "This sort of defect wasn't checked systematically, but donors' levels deeper than 0.1 eV were 0.4 eV from measured ones on average, and anion vacancies' 0.6 eV; formation energies were 0.5 eV off for Schottky and Frenkel pairs, nearly all in halides, and a like calculation of neutral oxygen vacancies was 0.8 eV off."}}, "run_times": {"this_property": ["Our DFT code, HSE06 single point with band energies (8 atoms, 5×5×5 k-mesh, bands at 2 k-points): 1.9 min on 16 vCPUs (Intel Xeon).", "Our DFT code, r²SCAN single point with band energies (8 atoms, 128 k-points, bands at 4 k-points): 4 s on 4 vCPUs (AMD EPYC 9R45).", "Our DFT code, r²SCAN DFPT permittivity and Born charges with their ground state (8 atoms, 4×4×4 k-mesh): 3.5 min on 4 vCPUs (AMD EPYC 9R14).", "Our DFT code, r²SCAN DFPT Γ-point phonons with their ground state (8 atoms, 4×4×4 k-mesh): 15 min on 4 vCPUs (AMD EPYC 9R45).", "pydefect, finite-size charge corrections, 9 runs: 2 s each on 4 vCPUs, summing to 18 s.", "Its runs, timed or not, include those on the perfect crystal, and any on an element, but not those behind its hull of competing phases."]}}